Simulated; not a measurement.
{"formula": "Na2AuP", "space_group": "Cmcm", "property": "orbital make-up of the electronic states", "method": {"name": "r²SCAN, with Löwdin's projections of the states", "program": "our DFT code", "known_error": "In our tests on 61 crystals, our DFT code and VASP agreed within 0.05 eV on a centre and 1 point on a share nine times in ten, but another choice of orbitals often changes a share by 10 to 60% of itself, and typically moves a centre by 0.1 eV, or by 0.3 for an early metal's d and 0.7 for a metal's p."}, "notes": ["Our DFT code projects the states on free atoms' orbitals, made orthogonal by Löwdin's method, and our own script averages over energy, so counts and shares are approximate.", "A shell's centre is the mean energy of the middle 80% of its filled states, over all its element's atoms, and its marks are the means around their 10% and 90% points. Its count includes its share of the bonds, so a formally empty shell has one too.", "Energies are from the valence-band top, and states are counted down to −12 eV, or −17 for P 3p. A shell may have gaps between its marks, so its centre is a mean and needn't be a level. Weight in a distant band can pull a mark far out, and the centre too.", "The shares of the highest filled and the lowest empty state are means over any states that are degenerate with them. Those within 0.3 eV can differ, since a flatter band nearby can outweigh that state.", "These states are calculated without spin–orbit coupling, which would split Au 5d.", "The remaining notes are on the crystal's structure and ground state.", "With spin–orbit coupling a gap in r²SCAN is usually too narrow, so it needn't be nearer the real one than the gap without."], "caution": "Some of these results are doubtful; see the notes after them.", "structure": {"cell": {"a": 8.644, "b": 6.858, "c": 5.755}, "sites": [["Na", "8g", 0.1785, 0.3526, 0.25], ["Au", "4a", 0, 0, 0], ["P", "4c", 0, 0.7194, 0.25]], "relaxed_in": "r²SCAN", "starting_structure": "a calculated one, made by putting other elements into a structure from the Materials Project or the Crystallography Open Database and relaxing it with the learned potential PET-OMat"}, "values": {"filled_shells": {"Au 5d": {"electrons_per_atom": 9.7, "centre_eV": -4.37, "lower_mark_eV": -5.6, "upper_mark_eV": -2.9}, "P 3p": {"electrons_per_atom": 4.4, "centre_eV": -2.08, "lower_mark_eV": -5.2, "upper_mark_eV": -0.5}}, "shares_within_0.3_eV_of_the_valence_band_top_percent": {"P 3p": 60, "Au 5d": 26, "the rest": 15}, "shares_within_0.3_eV_of_the_conduction_band_bottom_percent": {"P 3p": 8, "Au 5d": 1, "the rest": 91}, "shares_of_the_highest_filled_state_percent": {"P 3p": 82, "Au 5d": 13, "the rest": 5}, "shares_of_the_lowest_empty_state_percent": {"P 3p": 1, "the rest": 99}}, "ground_state": {"method": "r²SCAN", "program": "our DFT code", "energy_above_hull_meV_per_atom": 0, "magnetic_order": "none"}, "notes_on_the_results": {"notes": ["The rest of the states lies in shells that aren't named, such as most elements' outer s, or in no orbital, as between the atoms. At the conduction-band bottom it is so large that the named shells are a poor description. Most metals' empty p shells aren't projected on, so their neighbours' counts and shares take in part of that weight.", "The remaining notes are on the crystal's structure and ground state.", "At its size, the gap in r²SCAN is typically 20 to 40% too narrow, by our tests, and can be under half the real one."]}, "run_times": {"this_property": ["Our DFT code, r²SCAN single point with density of states (8 atoms, 180 k-points, 1,210-point k-mesh for the density of states): 19 s on 16 vCPUs (Intel Xeon)."]}}